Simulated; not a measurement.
{"formula": "Sr2MgRhO6", "space_group": "I4/m", "property": "infrared spectrum", "method": {"name": "r²SCAN, from the harmonic vibrations at Γ and the Born charges, with those charges from Berry phases, and with the electronic permittivity in HSE06", "program": "dft", "known_error": "In our tests of r²SCAN on 200 measured infrared and Raman lines of 41 crystals, half of the frequencies were within 1.6% and nine in ten within 7%, soft ones worst, but no intensity was compared with a measurement; none of those tests was on a magnet."}, "notes": ["By symmetry, the optical modes are 3Ag + 3Bg + 3Eg, seen in Raman spectra alone; 4Au + 5Eu, seen in infrared spectra alone; and Bu, seen in neither.", "Only a few kinds of bond are examined in naming a mode's motion, so it may also stretch others.", "The lines are at their harmonic, transverse frequencies. Stability away from Γ wasn't calculated. Intensities are areas, averaged over directions and for a mole of the formula as it's written. A relative one has the largest as 100, and is null where symmetry forbids the line. Brackets give the direction of the field that is absorbed. Only the main shares of the kinetic energy are given.", "The remaining notes are on the crystal's structure and ground state.", "r²SCAN can choose the wrong magnetic order, or give one to a crystal that really has none."], "caution": "Some of these results are doubtful; see the notes after them.", "structure": {"cell": {"a": 5.534, "c": 7.922}, "sites": [["Sr", "4d", 0, 0.5, 0.25], ["Mg", "2a", 0, 0, 0], ["Rh", "2b", 0, 0, 0.5], ["O", "4e", 0, 0, 0.2576], ["O", "8h", 0.2241, 0.2914, 0]], "relaxed_in": "r²SCAN", "starting_structure": "a calculated one from the Alexandria database"}, "values": {"infrared_active_lines": 9, "strongest_line_cm-1": null}, "ground_state": {"method": "r²SCAN", "program": "dft", "energy_above_hull_meV_per_atom": 0, "magnetic_order": "antiferromagnetic"}, "notes_on_the_results": {"notes": ["In our tests HSE06's electronic permittivity was 5% below the measured one in MnO, and 7 to 25% below PBEsol+U's in four oxides. In r²SCAN the least direct gap is only 0.29 eV, under our limit of 0.3 eV, below which the response to a field may not be converged. So the spectrum's numbers are only as calculated, and none but the number of lines counts as a value.", "The second strongest line, at 322 cm⁻¹, is 92% as strong as the strongest, so a small error could make them change places.", "The Born charges, as means over directions and each element's atoms, are 2.51 for Sr, 3.63 for Mg, 6.98 for Rh and −2.60 for O. A line's dipole needn't follow from the mean Born charges, since their principal values run from −4.03 to −1.86 for O.", "The remaining notes are on the crystal's structure and ground state.", "Without a U, the gap in r²SCAN of a compound with moments on an open d shell can be several times too narrow.", "The ground state leaves out spin–orbit coupling, which is strong on Rh, and can change or remove the moments, and with them the order and any gap."]}, "run_times": {"this_property": ["r²SCAN finite-difference Γ-point phonons with their ground state (20 atoms, 150 k-points, spin-polarised): 3.7 min on 16 vCPUs (AMD EPYC).", "r²SCAN single point with Berry-phase polarisation, 14 runs (20 atoms, 245 k-points, spin-polarised): 11 to 56 s each on 16 vCPUs (AMD EPYC), summing to 7.3 min.", "HSE06 single point (20 atoms, 36 k-points, spin-polarised): 25 s on 16 vCPUs (AMD EPYC).", "HSE06 DFPT permittivity and Born charges with their ground state (20 atoms, 36 k-points, further k-points of its own for the field's response, spin-polarised): 7.0 min on 32 vCPUs (AMD EPYC).", "Together these used 6.8 vCPU-hours."]}}